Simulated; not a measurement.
{"material": "amorphous SiO₂/largely crystalline HfO₂ with an oxide layer of 75% Ga and 25% Tl", "family": "dipole layers between amorphous silica and largely crystalline hafnia", "design": {"dopant": "Tl", "codopant": "Ga", "share": 75}, "added_cations_1e14_per_cm2": {"Ga": 5.44, "Tl": 1.81}, "method": "Learned potentials made this structure. NEP89 quenched the two films, and PET-MAD relaxed them, and then, with every mass set to 25 u, melted the middle of the stack at 5000 K, held it at 3200 K for 4.5 ps, cooled it to 1400 K in 9 ps and then to 100 K, and relaxed it. r²SCAN at 500 eV (PAW, Γ point, dipole correction) then relaxed it for up to 12 steps, towards 0.12 eV/Å. Atoms tagged 0 stayed where the potentials put them, and those tagged 2 moved as one body. The undoped stacks' and crystalline oxides' values were calculated beforehand in the DFT code, with the same PAW files. A threshold shift is the vacuum step of a blank, which is the same stack with a layer of HfO₂, less this stack's.", "check_against_measurements": "This method missed its check: for six elements, differences between mean shifts were 0.32 V off, where 0.25 was allowed and predicting no change gives 0.44. That supports a large change's direction, and not its size. The other quantities are unchecked. No measured shift was compared for Ga. No measured shift was compared for Tl.", "limits": "There is no silicon channel, gate metal or fixed charge, and the layer was put at the interface by hand. The potentials have no explicit long-range electrostatics. PET-MAD's energies favour large dipoles more than r²SCAN's do, so it probably exaggerates differences between layers. The slab's free faces can set its gap. The melt's height is fixed by an assumed volume for each oxide, which the added thickness mostly repeats.", "note": "This is one small glass. Its step scatters from glass to glass by 0.6 to 1.2 V, depending on the layer, so only the mean of many is a prediction. A state's shares are as the DFT code divides it among the atoms, and another division would give other shares.", "zero_of_the_shifts": "The blank only adds HfO₂ to HfO₂, which should shift nothing, yet its vacuum step lies 0.26 ± 0.05 V from that of the stack with no layer, for an unknown cause. So the zero of these shifts is unsure by about that much, and those from the blank were mostly more negative than the measured ones.", "threshold_shift_of_all_cells_V": {"mean": -0.435, "standard_error": 0.077, "cells": 125, "mean_from_the_stack_with_no_layer": -0.174}, "r2SCAN": {"vacuum_step_hafnia_less_silica_eV": -1.355, "slab_gap_eV": 4.109, "highest_filled_state_shares": {"O": 0.67, "Si": 0.0, "Hf": 0.03, "Ga": 0.02, "Tl": 0.28}, "lowest_empty_state_shares": {"O": 0.55, "Si": 0.01, "Hf": 0.1, "Ga": 0.32, "Tl": 0.02}, "threshold_shift_V": 0.3, "largest_force_left_eV_per_angstrom": 0.941, "dopants": {"Ga": {"effective_coordination_number": 3.68, "oxygen_bond_angstrom": 1.844, "share_of_its_oxygens_on_Si": 0.0, "share_of_its_oxygens_on_Hf": 0.73}, "Tl": {"effective_coordination_number": 4.11, "oxygen_bond_angstrom": 2.788, "share_of_its_oxygens_on_Si": 0.12, "share_of_its_oxygens_on_Hf": 0.75}}, "Si_O_Si_bridges": 48, "oxygens_on_one_Si": 0, "O_O_bonds": 0}, "structure_from_the_learned_potentials": {"cell_angstrom": [10.5, 10.5, 29.0], "elements": "O Si O O O Si Si Si Si O O Si O O Si O O Si O O O Si O O O O O Si Si Si O O O O O Si O Si O Si O O O Si Si O O O Si Si O O Si O Si O O O O O O Si O O Si O O O O O O Si Hf O O Hf O Hf O Hf O O Hf O Hf O O O O O Hf Hf Hf O O Hf O O O Hf O Hf O Hf O O O O Hf Hf Hf Hf O Hf O O O Hf O O O O O Hf O Hf O O O O Hf O O O O Hf O O O O O Hf O O Ga O Ga Ga Ga O Tl Ga O O Ga Tl O O O O O O", "tags": "000101101000011110101101111000110100010111000001100111101000011001010111222211211122221111112221221122221111221112222112212122111112211121222211111111111111111111", "positions_angstrom": [[9.705, 2.914, 5.378], [5.353, 4.503, 6.789], [2.316, 9.972, 5.903], [6.13, 3.721, 10.696], [0.91, 6.389, 7.719], [9.154, 6.265, 11.96], [5.231, 10.458, 11.794], [0.956, 6.766, 6.12], [1.575, 7.043, 11.736], [6.154, 0.969, 7.985], [7.594, 1.298, 5.816], [10.492, 2.656, 8.529], [0.578, 3.699, 7.433], [7.628, 8.66, 10.355], [4.926, 2.674, 10.977], [1.509, 7.245, 10.128], [2.191, 10.092, 10.31], [9.18, 1.547, 6.155], [5.257, 10.087, 10.205], [6.654, 5.392, 6.41], [1.068, 3.674, 11.781], [2.263, 9.911, 11.93], [1.204, 1.643, 8.907], [0.986, 0.226, 12.544], [7.377, 6.563, 17.617], [5.56, 1.544, 11.953], [9.096, 4.628, 12.132], [7.882, 5.614, 7.415], [3.874, 9.891, 6.44], [2.011, 6.292, 8.905], [7.968, 5.676, 14.643], [6.396, 6.295, 10.042], [5.508, 2.968, 6.272], [2.558, 5.797, 12.063], [10.183, 0.298, 5.805], [0.75, 9.684, 6.368], [4.953, 0.424, 5.737], [7.731, 7.193, 9.682], [9.308, 1.839, 7.754], [2.4, 4.407, 11.224], [10.155, 0.075, 10.273], [2.247, 4.837, 9.644], [0.666, 5.363, 5.296], [6.073, 1.426, 6.419], [3.725, 6.947, 6.602], [9.153, 5.271, 6.571], [5.13, 4.514, 8.41], [0.136, 6.734, 12.41], [9.992, 3.428, 11.462], [10.303, 4.247, 6.112], [4.221, 5.457, 6.145], [9.881, 3.354, 9.849], [0.988, 0.087, 9.329], [8.888, 9.917, 12.42], [6.314, 4.759, 9.495], [3.804, 10.355, 8.004], [9.573, 1.986, 12.088], [2.442, 7.147, 5.666], [4.506, 8.368, 6.365], [0.769, 9.697, 8.002], [0.193, 8.203, 5.903], [7.734, 8.856, 11.984], [8.094, 7.368, 12.571], [7.91, 7.113, 8.066], [4.909, 0.551, 8.954], [2.131, 8.376, 12.413], [7.689, 4.542, 8.636], [4.39, 1.938, 9.63], [3.37, 6.848, 8.198], [3.741, 10.321, 12.433], [9.032, 6.481, 10.349], [10.006, 0.437, 11.853], [0.937, 6.522, 23.265], [0.928, 2.52, 21.697], [0.936, 5.045, 21.881], [4.435, 1.268, 23.277], [6.148, 1.146, 19.943], [2.677, 10.141, 18.305], [2.686, 5.372, 23.697], [0.947, 2.187, 19.584], [0.967, 6.093, 17.925], [0.978, 8.84, 18.0], [6.184, 3.931, 22.171], [6.186, 0.12, 23.704], [0.933, 1.265, 23.277], [7.932, 10.299, 21.883], [2.71, 1.085, 19.814], [1.048, 3.542, 18.126], [2.741, 8.928, 19.953], [2.741, 3.65, 20.028], [6.141, 4.996, 18.405], [4.403, 2.298, 19.614], [7.935, 6.521, 23.268], [4.431, 7.769, 21.69], [0.935, 10.3, 21.876], [9.866, 4.731, 18.189], [2.683, 2.562, 23.651], [7.93, 2.522, 21.691], [9.36, 0.11, 16.247], [9.838, 10.133, 18.114], [6.187, 7.811, 23.645], [7.934, 1.27, 23.275], [4.436, 10.296, 21.888], [2.685, 3.93, 22.175], [9.754, 3.602, 20.012], [7.926, 9.186, 18.164], [9.607, 1.138, 19.487], [4.147, 2.425, 15.146], [6.184, 9.183, 22.173], [9.684, 9.186, 22.161], [6.209, 10.28, 18.479], [2.68, 4.962, 18.328], [1.094, 0.856, 17.919], [4.435, 6.516, 23.272], [2.678, 7.814, 23.642], [9.677, 2.566, 23.653], [7.93, 7.771, 21.682], [0.848, 7.479, 19.522], [9.528, 6.382, 19.461], [9.686, 5.376, 23.695], [4.434, 5.045, 21.882], [7.929, 3.953, 18.281], [9.685, 7.817, 23.632], [4.429, 7.483, 19.616], [4.431, 2.518, 21.692], [2.683, 9.182, 22.167], [2.62, 6.418, 19.825], [5.472, 7.485, 15.228], [2.837, 4.879, 16.244], [6.149, 8.926, 20.046], [7.892, 7.611, 19.479], [9.686, 0.122, 23.693], [6.185, 5.37, 23.696], [9.726, 8.871, 19.984], [4.595, 8.836, 18.02], [7.902, 2.389, 19.563], [2.68, 0.12, 23.696], [4.416, 6.124, 18.113], [7.934, 5.049, 21.88], [0.937, 7.771, 21.679], [6.182, 2.562, 23.646], [9.683, 3.933, 22.176], [6.105, 3.664, 20.035], [6.23, 6.404, 19.9], [8.075, 4.024, 15.364], [6.054, 10.399, 16.134], [4.792, 8.806, 16.122], [7.783, 0.96, 16.023], [6.818, 6.441, 15.794], [3.33, 9.96, 16.054], [0.838, 2.327, 15.525], [4.46, 0.963, 16.045], [4.443, 3.589, 18.015], [6.321, 9.487, 12.505], [4.381, 3.964, 16.039], [1.311, 6.599, 15.366], [3.662, 3.479, 11.569], [7.459, 1.325, 17.846], [6.08, 4.673, 16.239], [7.615, 2.355, 14.935], [4.406, 0.929, 17.976], [9.667, 4.197, 16.279]]}, "structure_after_r2SCAN": {"cell_angstrom": [10.5, 10.5, 29.0], "elements": "O Si O O O Si Si Si Si O O Si O O Si O O Si O O O Si O O O O O Si Si Si O O O O O Si O Si O Si O O O Si Si O O O Si Si O O Si O Si O O O O O O Si O O Si O O O O O O Si Hf O O Hf O Hf O Hf O O Hf O Hf O O O O O Hf Hf Hf O O Hf O O O Hf O Hf O Hf O O O O Hf Hf Hf Hf O Hf O O O Hf O O O O O Hf O Hf O O O O Hf O O O O Hf O O O O O Hf O O Ga O Ga Ga Ga O Tl Ga O O Ga Tl O O O O O O", "tags": "000101101000011110101101111000110100010111000001100111101000011001010111222211211122221111112221221122221111221112222112212122111112211121222211111111111111111111", "positions_angstrom": [[9.705, 2.914, 5.378], [5.353, 4.503, 6.789], [2.316, 9.972, 5.903], [6.147, 3.722, 10.686], [0.91, 6.389, 7.719], [9.117, 6.255, 12.217], [5.21, 10.494, 11.786], [0.956, 6.766, 6.12], [1.547, 7.065, 11.705], [6.154, 0.969, 7.985], [7.594, 1.298, 5.816], [10.492, 2.656, 8.529], [0.578, 3.699, 7.433], [7.607, 8.662, 10.345], [4.936, 2.691, 10.962], [1.506, 7.255, 10.099], [2.211, 10.108, 10.276], [9.18, 1.547, 6.155], [5.25, 10.096, 10.208], [6.654, 5.392, 6.41], [1.098, 3.593, 11.753], [2.272, 9.915, 11.889], [1.204, 1.643, 8.907], [0.973, 0.186, 12.512], [8.773, 6.867, 17.329], [5.563, 1.572, 11.954], [9.163, 4.57, 12.161], [7.882, 5.614, 7.415], [3.874, 9.891, 6.44], [2.011, 6.292, 8.905], [9.221, 5.994, 14.264], [6.368, 6.303, 10.016], [5.508, 2.968, 6.272], [2.506, 5.79, 12.041], [10.183, 0.298, 5.805], [0.75, 9.684, 6.368], [4.953, 0.424, 5.737], [7.753, 7.164, 9.722], [9.308, 1.839, 7.754], [2.386, 4.399, 11.201], [10.155, 0.009, 10.24], [2.234, 4.83, 9.624], [0.666, 5.363, 5.296], [6.073, 1.426, 6.419], [3.725, 6.947, 6.602], [9.153, 5.271, 6.571], [5.13, 4.514, 8.41], [0.124, 6.865, 12.384], [10.006, 3.398, 11.445], [10.303, 4.247, 6.112], [4.221, 5.457, 6.145], [9.891, 3.381, 9.828], [0.992, 0.084, 9.318], [8.864, 9.91, 12.407], [6.315, 4.77, 9.49], [3.804, 10.355, 8.004], [9.567, 1.935, 11.989], [2.442, 7.147, 5.666], [4.506, 8.368, 6.365], [0.769, 9.697, 8.002], [0.193, 8.203, 5.903], [7.683, 8.869, 11.971], [7.951, 7.404, 12.595], [7.91, 7.113, 8.066], [4.909, 0.551, 8.954], [2.223, 8.374, 12.336], [7.689, 4.542, 8.636], [4.389, 1.934, 9.634], [3.37, 6.848, 8.198], [3.713, 10.407, 12.413], [8.948, 6.43, 10.531], [9.997, 0.392, 11.809], [2.316, 6.802, 23.027], [2.308, 2.8, 21.459], [2.316, 5.326, 21.643], [5.814, 1.548, 23.039], [7.52, 1.437, 19.728], [4.036, 10.455, 18.07], [4.065, 5.652, 23.459], [2.319, 2.503, 19.339], [2.334, 6.394, 17.706], [2.357, 9.146, 17.777], [7.563, 4.212, 21.933], [7.566, 0.4, 23.466], [2.312, 1.545, 23.039], [9.312, 10.579, 21.645], [4.087, 1.393, 19.565], [2.387, 3.848, 17.861], [4.129, 9.228, 19.709], [4.12, 3.95, 19.766], [7.531, 5.3, 18.167], [5.785, 2.605, 19.374], [9.314, 6.801, 23.03], [5.81, 8.049, 21.452], [2.314, 10.58, 21.638], [11.228, 5.056, 17.962], [4.062, 2.842, 23.414], [9.309, 2.802, 21.454], [10.738, 0.421, 16.028], [11.222, 10.429, 17.909], [7.566, 8.091, 23.407], [9.313, 1.55, 23.038], [5.815, 10.576, 21.65], [4.064, 4.21, 21.938], [11.127, 3.902, 19.776], [9.303, 9.499, 17.938], [10.976, 1.442, 19.257], [5.634, 2.753, 14.897], [7.564, 9.463, 21.935], [11.063, 9.466, 21.924], [7.576, 10.58, 18.261], [4.039, 5.274, 18.071], [2.451, 1.165, 17.687], [5.814, 6.796, 23.034], [4.058, 8.094, 23.404], [11.056, 2.846, 23.415], [9.31, 8.051, 21.444], [2.236, 7.778, 19.283], [10.889, 6.689, 19.223], [11.065, 5.657, 23.457], [5.813, 5.325, 21.644], [9.305, 4.238, 18.038], [11.064, 8.097, 23.394], [5.806, 7.782, 19.378], [5.81, 2.798, 21.454], [4.062, 9.462, 21.93], [4.003, 6.719, 19.579], [6.749, 7.773, 15.046], [4.235, 5.195, 16.022], [7.521, 9.219, 19.806], [9.27, 7.921, 19.242], [11.065, 0.402, 23.455], [7.564, 5.65, 23.458], [11.105, 9.172, 19.746], [5.968, 9.144, 17.78], [9.274, 2.684, 19.332], [4.059, 0.4, 23.458], [5.807, 6.422, 17.886], [9.313, 5.329, 21.642], [2.316, 8.051, 21.441], [7.561, 2.843, 23.408], [11.062, 4.214, 21.938], [7.479, 3.968, 19.792], [7.634, 6.702, 19.641], [9.376, 4.373, 15.124], [7.424, 10.696, 15.9], [6.096, 9.133, 15.886], [9.13, 1.229, 15.82], [8.152, 6.789, 15.531], [4.68, 10.336, 15.844], [1.914, 2.302, 15.164], [5.853, 1.302, 15.83], [5.862, 3.898, 17.756], [6.286, 9.535, 12.514], [5.767, 4.281, 15.817], [2.316, 6.489, 15.036], [3.678, 3.511, 11.549], [8.822, 1.627, 17.624], [7.514, 4.974, 15.962], [9.144, 2.654, 14.749], [5.796, 1.25, 17.746], [10.967, 4.713, 16.001]]}, "run_times": ["melt and quench of 2 cells with the learned potential PET-MAD, 64 runs (162 atoms): 3,101 to 7,456 s each on 4 vCPUs (AMD EPYC, Intel Xeon).", "r²SCAN relaxation, 126 runs (162 atoms): 112 to 1,014 s each on 16 vCPUs (AMD EPYC, Intel Xeon).", "HSE06 single point, 4 runs (162 atoms): 435 to 557 s each on 16 vCPUs (AMD EPYC)."]}